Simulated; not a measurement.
{"formula": "MnPd6Zn", "space_group": "P4/mmm", "property": "magnetic ground state among collinear orders", "method": {"name": "r²SCAN", "program": "dft", "known_error": "On metals of V to Ni other than oxides and halides in our tests, it told rightly whether a magnet has a net moment or is an antiferromagnet in 82 of 96, made strong magnets' net moments 14% too large on average, and gave moments to 13 of 22 that have no magnetic order. Its competing phases and elements may have used any of our builds. Put on one zero, their energies agreed within 0.13 meV per atom in nine of ten, but about one magnetic run in fifty ended in another state."}, "notes": ["The moments are spins alone, and a site's is that within a sphere whose radius is about 0.4 of its atom's shortest bond.", "A label such as Pd1 counts that element's sites, in the structure's order.", "Plain r²SCAN's moments in the antiferromagnetic metals that we tested were about right where the measured ones are large, but 1 to 2 μB too high where those are about 2 μB or less. Plain r²SCAN also gives moments, small or large, to many metals that have no magnetic order."], "caution": "Some of these results are doubtful; see the notes after them.", "values": {"magnetic_order": "antiferromagnetic", "kind_of_order_is_decided_in_this_method": true, "net_moment_μB_per_formula_unit": 0.0, "site_moments_μB": {"Mn": [4.13, -4.13], "Pd1": [0.2, -0.2], "Pd3": [0.11, -0.11]}, "list_of_orders": [{"order": "the ground state's order (spins opposed in none of the Mn–Mn pairs at 3.88 Å and all at 7.80 Å)", "energy_meV_per_magnetic_atom": -28}, {"order": "parallel spins", "energy_meV_per_magnetic_atom": 0}, {"order": "spins opposed in half of the Mn–Mn pairs at 3.88 Å and all at 7.80 Å", "energy_meV_per_magnetic_atom": 41}, {"order": "spins opposed in half of the Mn–Mn pairs at 3.88 Å and none at 7.80 Å", "energy_meV_per_magnetic_atom": 51}, {"order": "spins opposed in all of the Mn–Mn pairs at 3.88 Å and all at 7.80 Å", "energy_meV_per_magnetic_atom": 62}]}, "structure": {"cell": {"a": 3.891, "c": 7.749}, "sites": [["Mn", "1a", 0, 0, 0], ["Pd", "1c", 0.5, 0.5, 0], ["Pd", "1d", 0.5, 0.5, 0.5], ["Pd", "4i", 0, 0.5, 0.2516], ["Zn", "1b", 0, 0, 0.5]], "relaxed_in": "r²SCAN", "starting_structure": "a calculated one from the Alexandria database"}, "ground_state": {"method": "r²SCAN", "program": "dft", "energy_above_hull_meV_per_atom": 24}, "notes_on_the_results": {"notes": ["By their coarse meshes of k-points, the list's energies can be several meV off.", "Spins are parallel out to 5.50 Å, and opposed in all of the Mn–Mn pairs at 7.75 Å and in none at 7.78 Å. The spins form alternating (001) layers, 7.7 Å apart.", "This is the lowest state found from six collinear starts. The list's distances and energies, per Mn, are from rougher runs with fewer k-points, on the structure relaxed from parallel spins. With the two compared states relaxed and with the full k-points, this state lies 29 meV per Mn below parallel spins. The list leaves out further states, from +65 up."]}}